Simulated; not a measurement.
{"series": "Exchange of Et in MEt2 with HF, in the gas", "what_changes": "the central atom, M", "about": "These values are gathered from the members' own records, and the series may have further members that aren't given here. A pair of members is compared in the methods that have both. The methods disagree on it if two put it in opposite orders, each by more than any stated margin, and it's otherwise too close to tell if one is within that margin. Signs are counted likewise. A percentage is null where the mean size is within the margin. Agreement between methods doesn't show that they're right.", "quantities": [{"quantity": "the reaction's enthalpy at 298 K, in kJ/mol", "methods_and_checks": ["Single points, in Gaussian bases, on PBE0-D3(BJ) structures, with shared vibrational and spin–orbit terms. CCSD(T) is in a triple-zeta basis, with MP2's correction to quadruple zeta. A member may never have been made. The check that follows covers only the members that are marked as within it. On 30 measured exchange enthalpies (nearly all the mean, per ligand, of replacing all of a centre's halides, methyls or hydrides with HF or water), ωB97M-V is off by a mean of 5 kJ/mol (11%), and passes the marks that were set beforehand."], "members": [{"member": "ZnEt2", "ωB97M-V": -116.6, "PBE0-D3(BJ)": -112.3, "r²SCAN-D4": -122.4, "ωB97M(2)": -115.7, "CCSD(T)": -106.6}, {"member": "SeEt2", "ωB97M-V": 53.4, "PBE0-D3(BJ)": 61.8, "r²SCAN-D4": 52.7, "ωB97M(2)": 58.5, "CCSD(T)": 71.6}, {"member": "TeEt2", "ωB97M-V": 0.7, "PBE0-D3(BJ)": 10.5, "r²SCAN-D4": -1.6, "ωB97M(2)": 6.0, "CCSD(T)": 17.9}], "agreement": {"margin": 4.0, "all methods": {"on_each_member's_sign": {"agree": 2, "disagree": 0, "too_close_to_tell": 1}, "on_each_pair's_order": {"agree": 3, "disagree": 0}}, "PBE0-D3(BJ) against ωB97M-V": {"on_each_member's_sign": {"agree": 2, "disagree": 0, "too_close_to_tell": 1}, "on_each_pair's_order": {"agree": 3, "disagree": 0}, "mean_difference": 7.5, "mean_absolute_difference_as_percent_of_the_mean_size": 13.2, "mean_absolute_difference_in_changes_between_members_as_percent_of_their_mean_size": 3.2}, "r²SCAN-D4 against ωB97M-V": {"on_each_member's_sign": {"agree": 2, "disagree": 0, "too_close_to_tell": 1}, "on_each_pair's_order": {"agree": 3, "disagree": 0}, "mean_difference": -2.93, "mean_absolute_difference_as_percent_of_the_mean_size": 5.2, "mean_absolute_difference_in_changes_between_members_as_percent_of_their_mean_size": 3.0}, "ωB97M(2) against ωB97M-V": {"on_each_member's_sign": {"agree": 2, "disagree": 0, "too_close_to_tell": 1}, "on_each_pair's_order": {"agree": 3, "disagree": 0}, "mean_difference": 3.77, "mean_absolute_difference_as_percent_of_the_mean_size": 6.6, "mean_absolute_difference_in_changes_between_members_as_percent_of_their_mean_size": 2.6}, "CCSD(T) against ωB97M-V": {"on_each_member's_sign": {"agree": 2, "disagree": 0, "too_close_to_tell": 1}, "on_each_pair's_order": {"agree": 3, "disagree": 0}, "mean_difference": 15.1, "mean_absolute_difference_as_percent_of_the_mean_size": 26.6, "mean_absolute_difference_in_changes_between_members_as_percent_of_their_mean_size": 4.8}}}, {"quantity": "the saddle point's enthalpy over the separate reactants at 298 K, in kJ/mol", "methods_and_checks": ["Single points, in Gaussian bases, on PBE0-D3(BJ) structures, with shared vibrational and spin–orbit terms. CCSD(T) is in a triple-zeta basis, with MP2's correction to quadruple zeta. A member may never have been made. The check that follows covers only the members that are marked as within it. A check on 9 measured activation energies (of β-hydride elimination from alkyls of B, Al and Ga, and of the decay of SiH4, Si2H6 and GeH4) missed its marks, as only 5 gave a saddle in PBE0. With ωB97M-V added for such saddles, 9 of the same cases give one, and ωB97M-V is off by a mean of 10 kJ/mol (6.3%), and most on Si2H6, whose saddle lies under its products. Its changes between like molecules are 83% off, and too few are clear for a verdict. Any complex of the two reactants isn't calculated here. Where a Lewis acid meets a base such as NH3 or H2O, the barrier from their complex can be higher by 100 kJ/mol or more."], "members": [{"member": "ZnEt2", "ωB97M-V": 30.1, "PBE0-D3(BJ)": 23.4, "r²SCAN-D4": 13.1, "ωB97M(2)": 35.0, "CCSD(T)": 34.9}, {"member": "SeEt2", "ωB97M-V": 295.1, "PBE0-D3(BJ)": 283.7, "r²SCAN-D4": 262.0, "ωB97M(2)": 303.8, "CCSD(T)": 312.1}, {"member": "TeEt2", "ωB97M-V": 208.5, "PBE0-D3(BJ)": 201.4, "r²SCAN-D4": 186.9, "ωB97M(2)": 217.6, "CCSD(T)": 227.2}], "agreement": {"margin": 4.0, "all methods": {"on_each_member's_sign": {"agree": 3, "disagree": 0}, "on_each_pair's_order": {"agree": 3, "disagree": 0}}, "PBE0-D3(BJ) against ωB97M-V": {"on_each_member's_sign": {"agree": 3, "disagree": 0}, "on_each_pair's_order": {"agree": 3, "disagree": 0}, "mean_difference": -8.4, "mean_absolute_difference_as_percent_of_the_mean_size": 4.7, "mean_absolute_difference_in_changes_between_members_as_percent_of_their_mean_size": 1.8}, "r²SCAN-D4 against ωB97M-V": {"on_each_member's_sign": {"agree": 3, "disagree": 0}, "on_each_pair's_order": {"agree": 3, "disagree": 0}, "mean_difference": -23.9, "mean_absolute_difference_as_percent_of_the_mean_size": 13.4, "mean_absolute_difference_in_changes_between_members_as_percent_of_their_mean_size": 6.1}, "ωB97M(2) against ωB97M-V": {"on_each_member's_sign": {"agree": 3, "disagree": 0}, "on_each_pair's_order": {"agree": 3, "disagree": 0}, "mean_difference": 7.57, "mean_absolute_difference_as_percent_of_the_mean_size": 4.3, "mean_absolute_difference_in_changes_between_members_as_percent_of_their_mean_size": 1.6}, "CCSD(T) against ωB97M-V": {"on_each_member's_sign": {"agree": 3, "disagree": 0}, "on_each_pair's_order": {"agree": 3, "disagree": 0}, "mean_difference": 13.5, "mean_absolute_difference_as_percent_of_the_mean_size": 7.6, "mean_absolute_difference_in_changes_between_members_as_percent_of_their_mean_size": 5.2}}}]}